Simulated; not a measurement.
{"formula": "MgCdTe2", "space_group": "I-42d", "property": "point defect", "of": {"defect": "Cd on Mg's site"}, "method": {"name": "HSE06 supercell at one k-point, with the atoms held where r²SCAN+rVV10 left them after a search in PBEsol, and corrected for its size", "program": "VASP 6.6.1, with our DFT code for the band gap and the permittivities, and pydefect 0.10.1 for the correction", "known_error": "This sort of defect wasn't checked systematically, but donors' levels deeper than 0.1 eV were 0.3 eV from measured ones on average, and anion vacancies' 0.5 eV."}, "notes": ["Charges from +2 to −2 were calculated, in a supercell of 48 atoms whose images lie 12.1 Å apart. There, at one mean-value k-point, away from Γ, VASP relaxed 14 defect structures with PBEsol, and then, with r²SCAN+rVV10, the best at each charge that the defect held. A relaxation stops, often at its first step in the second functional, once it is predicted to gain under 4 meV more in the first or 8 meV in the second, and that gain is counted. One that runs out of steps may have up to 50 meV left. The size correction (after Kumagai and Oba) uses a static permittivity of 8.6 to 8.7 by axis.", "An electron that might trap itself beside it wasn't sought. Only the nearest neighbours are listed, so longer bonds may be left out.", "The remaining notes are on the crystal's structure and ground state.", "The gap in r²SCAN+rVV10 is typically 20 to 30% too narrow, by our tests.", "With spin–orbit coupling a gap in r²SCAN+rVV10 is usually too narrow, so it needn't be nearer the real one than the gap without."], "caution": "Some of these results are doubtful; see the notes after them.", "values": {"host_band_gap_eV": 2.45, "stable_charges": [0], "transition_levels": []}, "structure": {"cell": {"a": 6.471, "c": 12.977}, "sites": [["Mg", "4a", 0, 0, 0], ["Cd", "4b", 0, 0, 0.5], ["Te", "8d", 0.2441, 0.25, 0.125]], "relaxed_in": "r²SCAN+rVV10", "starting_structure": "a calculated one from the Materials Project"}, "ground_state": {"method": "r²SCAN+rVV10", "program": "our DFT code", "energy_above_hull_meV_per_atom": 3, "magnetic_order": "none"}, "notes_on_the_results": {"notes": ["VASP then ran HSE06 on two of the defect's structures and on the perfect cell, with the atoms held. Those are the states that were stable in r²SCAN or might become so, and the hybrid hasn't tested any other charge. The valence-band top is the perfect cell's highest level, moved by r²SCAN's step from its k-point to the true top, and the gap of 2.5 eV is HSE06's by our DFT code. These values leave out spin–orbit coupling, which narrows the ground state's gap by 0.26 eV.", "The defect is neutral at every Fermi level, with no level found in the gap. No positive state was found to be stable in the gap (though the crossing (+1/0) lies only 0.24 eV inside the valence band). No negative state was found to be stable in the gap.", "Counting from the valence-band top, the study from r²SCAN+rVV10's energies, in the same gap, has no level in the gap.", "At a charge of 0, it has 4 Te at 2.80 Å, where Mg had 4 Te at 2.78 Å.", "HSE06 often makes so wide a gap too narrow, by a few tenths of an eV or, in the widest, by over 2 eV, so levels may lie further from one edge or both than is given, and one just inside the true gap may be missed."]}, "run_times": {"this_property": ["Our DFT code, r²SCAN single point, 2 runs (8 atoms): 8 s (32 k-points) and 11 s (147 k-points) on 4 vCPUs (AMD EPYC).", "Our DFT code, r²SCAN single point with band energies, 3 runs (8 atoms): from 6 s (32 k-points, bands at 3 k-points) to 11 s (32 k-points, bands at 39 k-points) on 4 vCPUs (AMD EPYC), summing to 27 s.", "Our DFT code, HSE06 single point (8 atoms, 32 k-points): 25 s on 16 vCPUs (AMD EPYC).", "Our DFT code, r²SCAN DFPT Γ-point phonons, permittivity and Born charges with their ground state (8 atoms, 75 k-points, further k-points of its own for the field's response): 50 s on 16 vCPUs (AMD EPYC).", "pydefect, finite-size charge corrections, 15 runs: 2 to 3 s each on 4 vCPUs, summing to 32 s.", "Its runs, timed or not, include those on the perfect crystal, and the semilocal search for the defect's structures."]}}